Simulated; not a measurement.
{"formula": "YSc5Cu6", "space_group": "Immm", "property": "optical response and colour of a metal", "method": {"name": "r²SCAN", "program": "dft", "known_error": "In our tests on 21 metals, its reflectance near 633 nm missed the measured one by 4 percentage points in the median, but by 19 to 28 in copper, TiN and AuAl₂, and in an earlier test by 38 in VN."}, "notes": ["The spectrum is that of independent particles, without local fields or spin–orbit coupling. The free electrons' damping isn't calculated, but taken as 0.1 eV. The transitions between bands are smeared by 0.1 eV, and their lifetimes, which would smooth peaks and dips, are left out.", "A reflectance is a flat surface's at normal incidence, and the colour is that of its mirror reflection in daylight. They and ε are means over polarisations. The film is free-standing and has that mean ε, and the sunlight is AM1.5G. The sphere is far smaller than the wavelength, and a value for a range is a mean over photon energy. The dip is the lowest clear local minimum from 390 to 750 nm, and its place is only rough.", "r²SCAN puts the filled d bands of Cu too high, so any transitions from them begin too low, in a true metal by some tenths of an eV.", "The lowest plasmon is taken as the first energy at which ε₁ rises through zero with an ε₂ under 2, or under 5 if that zero is sharp. The strongest peak of energy loss can lie far higher. Over 8 eV ε₁ often grazes zero, so the plasmon can be many eV wide, and another zero could have counted. Its energy hasn't been tested against measurement."], "values": {"unscreened_plasma_energy_of_free_electrons_eV": 4.55, "least_unscreened_plasma_energy_over_polarisations_eV": 4.46, "polarisation_of_plasmon_and_onset": "none, as they are those of the mean ε", "lowest_plasmon_eV": 12.82, "interband_onset_eV": null, "reflectance_percent": {"450 nm": 29, "550 nm": 41, "633 nm": 46, "650 nm": 47}, "permittivity_at_633_nm": {"ε1": -2.4, "ε2": 8.1}, "dip_in_reflectance": {"wavelength_nm": 450, "reflectance_percent": 29}, "interband_ε2": {"0.5 eV": 86, "0.75 eV": 42, "1 eV": 16, "1.25 eV": 8.2, "1.5 eV": 6.4, "2 eV": 7.9, "3 eV": 7.4, "5 eV": 8.3}, "plasmonic_quality_−ε1/ε2_at_633_nm": 0.3, "colour_CIELAB": {"L*": 70, "a*": 2, "b*": 14, "C*": 14}, "sunlight_absorbed_by_an_opaque_piece_percent": 39, "daylight_through_a_10_nm_film_percent": 49, "width_of_hyperbolic_range_eV": 0.0, "absorption_of_a_small_sphere_in_water_um2_per_um3": {"400 to 700 nm": 27, "700 to 1350 nm": 8.7}, "mean_interband_ε2_from_800_to_2500_nm": 27}, "structure": {"cell": {"a": 4.625, "b": 6.569, "c": 13.882}, "sites": [["Y", "2a", 0, 0, 0], ["Sc", "2d", 0.5, 0, 0.5], ["Sc", "4i", 0, 0, 0.3314], ["Sc", "4j", 0.5, 0, 0.1657], ["Cu", "4h", 0, 0.2236, 0.5], ["Cu", "8l", 0, 0.2628, 0.1721]], "relaxed_in": "r²SCAN", "starting_structure": "a calculated one from the Alexandria database"}, "ground_state": {"method": "r²SCAN", "program": "dft", "energy_above_hull_meV_per_atom": 15, "magnetic_order": "none"}, "notes_on_the_results": {"notes": ["The free electrons' plasma energy is 4.55 eV (4.5 along a, 4.6 along b and 4.6 along c). The mean ε₁ first rises through zero at 2.46 eV, but with an ε₂ of 6.5 that is too damped to count as a plasmon. The lowest zero that is sharp, or has little loss, is the plasmon at 12.82 eV.", "Up to 8 eV, the mean ε₂ of the transitions between bands has local peaks of 10 at 3.8 eV and 10 at 5.4 eV. It is already over 1 at 0.3 eV, the lowest energy that is looked at, so no onset is given. A clear window, in which it stays under 1 just above the plasmon, is looked for only where the plasmon lies under 5 eV.", "Between 0.5 and 5 eV, a small sphere of it in water absorbs with its most prominent peak at 2.40 eV, where its cross-section for each volume is 32 μm² per μm³ and ε is −0.48 + 6.5i. By 5 eV that cross-section has risen further, to 50. The sphere's plasmon needs ε₁ near −3.5 and a small ε₂."]}, "run_times": {"this_property": ["r²SCAN single point with independent-particle optics (12 atoms, 320 k-points, 160-point k-mesh for the optics, 185 bands, k·p interpolation between the k-points): 3.0 min on 4 vCPUs (AMD EPYC)."]}}